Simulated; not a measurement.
{"series": "Ions by the loss of NEtMe from In(NEtMe)X, in the gas", "what_changes": "the ligand X", "about": "These values are gathered from the members' own records, and the series may have further members that aren't given here. A pair of members is compared in the methods that have both. The methods disagree on it if two put it in opposite orders, each by more than any stated margin, and it's otherwise too close to tell if one is within that margin. Signs are counted likewise. A percentage is null where the mean size is within the margin. Agreement between methods doesn't show that they're right.", "quantities": [{"quantity": "the threshold at 0 K of dissociative attachment, with the electron on what is lost, in eV", "methods_and_checks": ["A threshold is the least energy that an electron has to bring for the parts at rest, with no barrier or resonance calculated, and a negative one means that the step gives out energy. Single points in PySCF, in a triple-zeta basis with diffuse functions (quadruple zeta for CCSD(T)), on ωB97X-D3(BJ) structures, with a shared spin–orbit shift and, unless the value is vertical, zero-point energy. A member may never have been made. Each ion has the lowest form that any start reached. Other isomers weren't searched for, and may lie lower. Thresholds of attachment aren't checked against measurements."], "members": [{"member": "e⁻ + InH(NEtMe) → InH + NEtMe⁻ (X = H)", "ωB97M-V": 0.48, "PBE0-D3(BJ)": 0.56, "r²SCAN-D4": 0.6, "B2GP-PLYP-D3(BJ)": 0.55, "CCSD(T)": 0.48}, {"member": "e⁻ + InMe(NEtMe) → InMe + NEtMe⁻ (X = Me)", "ωB97M-V": 0.46, "PBE0-D3(BJ)": 0.53, "r²SCAN-D4": 0.56, "B2GP-PLYP-D3(BJ)": 0.5, "CCSD(T)": 0.46}, {"member": "e⁻ + InCl(NEtMe) → InCl + NEtMe⁻ (X = Cl)", "ωB97M-V": -0.06, "PBE0-D3(BJ)": 0.03, "r²SCAN-D4": 0.05, "B2GP-PLYP-D3(BJ)": -0.03, "CCSD(T)": -0.12}, {"member": "e⁻ + In(NEtMe)2 → In(NEtMe) + NEtMe⁻ (X = NEtMe, ethylmethylamido)", "ωB97M-V": 0.06, "PBE0-D3(BJ)": 0.11, "r²SCAN-D4": 0.17, "B2GP-PLYP-D3(BJ)": 0.04}], "agreement": {"margin": 0.05, "all methods": {"on_each_member's_sign": {"agree": 2, "disagree": 0, "too_close_to_tell": 2}, "on_each_pair's_order": {"agree": 5, "disagree": 0, "too_close_to_tell": 1}}, "PBE0-D3(BJ) against ωB97M-V": {"on_each_member's_sign": {"agree": 3, "disagree": 0, "too_close_to_tell": 1}, "on_each_pair's_order": {"agree": 5, "disagree": 0, "too_close_to_tell": 1}, "mean_difference": 0.0725, "mean_absolute_difference_as_percent_of_the_mean_size": 27.4, "mean_absolute_difference_in_changes_between_members_as_percent_of_their_mean_size": 6.4}, "r²SCAN-D4 against ωB97M-V": {"on_each_member's_sign": {"agree": 3, "disagree": 0, "too_close_to_tell": 1}, "on_each_pair's_order": {"agree": 5, "disagree": 0, "too_close_to_tell": 1}, "mean_difference": 0.11, "mean_absolute_difference_as_percent_of_the_mean_size": 41.5, "mean_absolute_difference_in_changes_between_members_as_percent_of_their_mean_size": 3.0}, "B2GP-PLYP-D3(BJ) against ωB97M-V": {"on_each_member's_sign": {"agree": 2, "disagree": 0, "too_close_to_tell": 2}, "on_each_pair's_order": {"agree": 5, "disagree": 0, "too_close_to_tell": 1}, "mean_difference": 0.03, "mean_absolute_difference_as_percent_of_the_mean_size": 15.1, "mean_absolute_difference_in_changes_between_members_as_percent_of_their_mean_size": 13.9}, "CCSD(T) against ωB97M-V": {"on_each_member's_sign": {"agree": 3, "disagree": 0}, "on_each_pair's_order": {"agree": 2, "disagree": 0, "too_close_to_tell": 1}, "mean_difference": -0.02, "mean_absolute_difference_as_percent_of_the_mean_size": 6.0, "mean_absolute_difference_in_changes_between_members_as_percent_of_their_mean_size": 11.1}}}, {"quantity": "the threshold at 0 K of dissociative ionisation, in eV", "methods_and_checks": ["A threshold is the least energy that an electron has to bring for the parts at rest, with no barrier or resonance calculated, and a negative one means that the step gives out energy. Single points in PySCF, in a triple-zeta basis with diffuse functions (quadruple zeta for CCSD(T)), on ωB97X-D3(BJ) structures, with a shared spin–orbit shift and, unless the value is vertical, zero-point energy. A member may never have been made. Each ion has the lowest form that any start reached. Other isomers weren't searched for, and may lie lower. The check that follows covers only the members that are marked as within it. On 16 measured thresholds of dissociative ionisation (of halomethanes, three hydrides and three carbonyls), ωB97M-V is off by a mean of 0.25 eV (2.1%), which passes the limit of 3% that was set beforehand, as do its trends."], "members": [{"member": "e⁻ + InH(NEtMe) → InH⁺ + NEtMe + 2 e⁻ (X = H)", "ωB97M-V": 9.07, "PBE0-D3(BJ)": 8.97, "r²SCAN-D4": 8.98, "B2GP-PLYP-D3(BJ)": 9.06, "CCSD(T)": 9.14}, {"member": "e⁻ + InMe(NEtMe) → InMe⁺ + NEtMe + 2 e⁻ (X = Me)", "ωB97M-V": 8.43, "PBE0-D3(BJ)": 8.31, "r²SCAN-D4": 8.32, "B2GP-PLYP-D3(BJ)": 8.39, "CCSD(T)": 8.51}, {"member": "e⁻ + In(NEtMe)2 → In(NEtMe)⁺ + NEtMe + 2 e⁻ (X = NEtMe, ethylmethylamido)", "ωB97M-V": 7.43, "PBE0-D3(BJ)": 7.3, "r²SCAN-D4": 7.4, "B2GP-PLYP-D3(BJ)": 7.43}], "agreement": {"margin": 0.05, "all methods": {"on_each_member's_sign": {"agree": 3, "disagree": 0}, "on_each_pair's_order": {"agree": 3, "disagree": 0}}, "PBE0-D3(BJ) against ωB97M-V": {"on_each_member's_sign": {"agree": 3, "disagree": 0}, "on_each_pair's_order": {"agree": 3, "disagree": 0}, "mean_difference": -0.117, "mean_absolute_difference_as_percent_of_the_mean_size": 1.4, "mean_absolute_difference_in_changes_between_members_as_percent_of_their_mean_size": 1.8}, "r²SCAN-D4 against ωB97M-V": {"on_each_member's_sign": {"agree": 3, "disagree": 0}, "on_each_pair's_order": {"agree": 3, "disagree": 0}, "mean_difference": -0.0767, "mean_absolute_difference_as_percent_of_the_mean_size": 0.9, "mean_absolute_difference_in_changes_between_members_as_percent_of_their_mean_size": 4.9}, "B2GP-PLYP-D3(BJ) against ωB97M-V": {"on_each_member's_sign": {"agree": 3, "disagree": 0}, "on_each_pair's_order": {"agree": 3, "disagree": 0}, "mean_difference": -0.0167, "mean_absolute_difference_as_percent_of_the_mean_size": 0.2, "mean_absolute_difference_in_changes_between_members_as_percent_of_their_mean_size": 2.4}, "CCSD(T) against ωB97M-V": {"on_each_member's_sign": {"agree": 2, "disagree": 0}, "on_each_pair's_order": {"agree": 1, "disagree": 0}, "mean_difference": 0.075, "mean_absolute_difference_as_percent_of_the_mean_size": 0.9, "mean_absolute_difference_in_changes_between_members_as_percent_of_their_mean_size": 1.6}}}, {"quantity": "the threshold at 0 K of dissociative attachment, with the electron on what remains, in eV", "methods_and_checks": ["A threshold is the least energy that an electron has to bring for the parts at rest, with no barrier or resonance calculated, and a negative one means that the step gives out energy. Single points in PySCF, in a triple-zeta basis with diffuse functions (quadruple zeta for CCSD(T)), on ωB97X-D3(BJ) structures, with a shared spin–orbit shift and, unless the value is vertical, zero-point energy. A member may never have been made. Each ion has the lowest form that any start reached. Other isomers weren't searched for, and may lie lower. Thresholds of attachment aren't checked against measurements."], "members": [{"member": "e⁻ + InH(NEtMe) → InH⁻ + NEtMe (X = H)", "ωB97M-V": 0.78, "PBE0-D3(BJ)": 0.68, "r²SCAN-D4": 0.65, "B2GP-PLYP-D3(BJ)": 0.87, "CCSD(T)": 0.82}, {"member": "e⁻ + InMe(NEtMe) → InMe⁻ + NEtMe (X = Me)", "ωB97M-V": 0.92, "PBE0-D3(BJ)": 0.8, "r²SCAN-D4": 0.77, "B2GP-PLYP-D3(BJ)": 0.96, "CCSD(T)": 0.94}, {"member": "e⁻ + In(NEtMe)2 → In(NEtMe)⁻ + NEtMe (X = NEtMe, ethylmethylamido)", "ωB97M-V": 0.53, "PBE0-D3(BJ)": 0.41, "r²SCAN-D4": 0.42, "B2GP-PLYP-D3(BJ)": 0.54}], "agreement": {"margin": 0.05, "all methods": {"on_each_member's_sign": {"agree": 3, "disagree": 0}, "on_each_pair's_order": {"agree": 3, "disagree": 0}}, "PBE0-D3(BJ) against ωB97M-V": {"on_each_member's_sign": {"agree": 3, "disagree": 0}, "on_each_pair's_order": {"agree": 3, "disagree": 0}, "mean_difference": -0.113, "mean_absolute_difference_as_percent_of_the_mean_size": 15.2, "mean_absolute_difference_in_changes_between_members_as_percent_of_their_mean_size": 5.1}, "r²SCAN-D4 against ωB97M-V": {"on_each_member's_sign": {"agree": 3, "disagree": 0}, "on_each_pair's_order": {"agree": 3, "disagree": 0}, "mean_difference": -0.13, "mean_absolute_difference_as_percent_of_the_mean_size": 17.5, "mean_absolute_difference_in_changes_between_members_as_percent_of_their_mean_size": 10.3}, "B2GP-PLYP-D3(BJ) against ωB97M-V": {"on_each_member's_sign": {"agree": 3, "disagree": 0}, "on_each_pair's_order": {"agree": 3, "disagree": 0}, "mean_difference": 0.0467, "mean_absolute_difference_as_percent_of_the_mean_size": 6.3, "mean_absolute_difference_in_changes_between_members_as_percent_of_their_mean_size": 20.5}, "CCSD(T) against ωB97M-V": {"on_each_member's_sign": {"agree": 2, "disagree": 0}, "on_each_pair's_order": {"agree": 1, "disagree": 0}, "mean_difference": 0.03, "mean_absolute_difference_as_percent_of_the_mean_size": 3.5, "mean_absolute_difference_in_changes_between_members_as_percent_of_their_mean_size": 14.3}}}]}